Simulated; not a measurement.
{"formula": "KLaTeS", "space_group": "R3m", "property": "effective masses", "method": {"name": "r²SCAN+rVV10 without spin–orbit coupling or phonons, as the bare bands' conductivity masses, averaged over each edge's carriers at 300 K", "program": "The DFT code and BoltzTraP2 26.3.1", "known_error": "In our tests against HSE06 with spin–orbit coupling, r²SCAN's mean masses were 8% off for the electrons of 12 semiconductors and 13% off for the holes of nine, which were mostly too light."}, "notes": ["A carrier's mass is the harmonic mean over directions.", "The distance to the next band is the least at one k-point, among the states within 0.1 eV of the edge.", "Spin–orbit coupling on its heavy atoms can change the masses markedly.", "Spin–orbit coupling splits a degenerate valence top, and can make the holes' density-of-states mass lighter.", "Coordinates of k are in the reciprocal axes of the conventional cell.", "The remaining notes are on the crystal's structure and ground state.", "The gap in r²SCAN+rVV10 is typically 20 to 30% too narrow, by our tests.", "With spin–orbit coupling a gap in r²SCAN+rVV10 is usually too narrow, so it needn't be nearer the real one than the gap without."], "values": {"electron_mass_mₑ": 0.68, "electron_masses_by_direction_mₑ": {"in the ab plane": 0.65, "along c": 0.73}, "electron_density_of_states_mass_mₑ": 1.7, "effective_density_of_conduction_states_at_300_K_per_cm3": 5.7e+19, "conduction_bottom_at": "zone-boundary point k = (0, 0.5, 1)", "distance_to_the_next_conduction_band_eV": 0.98, "hole_mass_mₑ": 1.0, "hole_masses_by_direction_mₑ": {"in the ab plane": 0.75, "along c": 4.6}, "hole_density_of_states_mass_mₑ": 2.0, "effective_density_of_valence_states_at_300_K_per_cm3": 7e+19, "valence_top_at": "Γ", "distance_to_the_next_valence_band_eV": 0.0}, "structure": {"cell": {"a": 4.459, "c": 23.127}, "sites": [["K", "3a", 0, 0, 0], ["La", "3a", 0, 0, 0.4846], ["Te", "3a", 0, 0, 0.2344], ["S", "3a", 0, 0, 0.7572]], "relaxed_in": "r²SCAN+rVV10", "starting_structure": "a calculated one from the Alexandria database"}, "ground_state": {"method": "r²SCAN+rVV10", "program": "dft", "energy_above_hull_meV_per_atom": 27, "magnetic_order": "none"}, "notes_on_the_results": {"notes": ["Two bands meet at the valence top, to within 5 meV."]}, "run_times": {"this_property": ["r²SCAN+rVV10 single point with band energies, 4 runs (4 atoms, 75 k-points): from 6 s (bands at 50 k-points) to 17 s (bands at 254 k-points) on 4 vCPUs (Intel Xeon), summing to 45 s.", "r²SCAN+rVV10 single point with band energies, 2 runs (4 atoms, 75 k-points, bands at 320 k-points): 8 to 10 s each on 16 vCPUs (Intel Xeon).", "BoltzTraP2, band interpolation and Boltzmann transport (4 atoms, 3 bands, 540 irreducible k-points): 21 s on 4 vCPUs (Intel Xeon).", "Together these used 9.2 vCPU-minutes."]}}